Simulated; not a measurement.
{"formula": "Sc3Fe7Al2", "space_group": "R-3m", "property": "magnetic ground state among collinear orders", "method": {"name": "r²SCAN", "program": "dft", "known_error": "On metals of V to Ni other than oxides and halides in our tests, it told rightly whether a magnet has a net moment or is an antiferromagnet in 82 of 96, made strong magnets' net moments 14% too large on average, and gave moments to 13 of 22 that have no magnetic order. Its competing phases and elements may have used any of our builds. Put on one zero, their energies agreed within 0.13 meV per atom in nine of ten, but about one magnetic run in fifty ended in another state."}, "notes": ["The moments are spins alone, and a site's is that within a sphere whose radius is about 0.4 of its atom's shortest bond.", "A label such as Sc1 counts that element's sites, in the structure's order.", "Moments that are too large can reverse the polarisation's sign, as they do in iron.", "r²SCAN puts the magnetic metals Cr, Fe and Co too low in energy beside many of their compounds, so one that has been made can seem unstable, most of all where that element is among its competing phases.", "In our tests r²SCAN made most magnetic metals' net moments too large, a few by over half. A weak moment can be several times too large, and even a large one may not be real."], "caution": "Some of these results are doubtful; see the notes after them.", "values": {"magnetic_order": "ferrimagnetic", "kind_of_order_is_decided_in_this_method": true, "net_moment_μB_per_formula_unit": 12.54, "magnetisation_T": 0.83, "site_moments_μB": {"Sc1": -0.6, "Sc2": -0.58, "Fe1": 2.53, "Fe2": 2.44, "Al": -0.13}, "spin_polarisation_at_fermi_level_percent": -29, "list_of_orders": [{"order": "parallel spins on Fe1 and Fe2 with Sc1 and Sc2 opposed", "energy_meV_per_magnetic_atom": 0}, {"order": "spins opposed in none of the Fe1–Fe2 pairs at 2.45 Å, none of the Fe2–Fe2 pairs at 2.51 Å and all at 4.08 Å", "energy_meV_per_magnetic_atom": 19.2}, {"order": "spins opposed in half of the Fe1–Fe2 pairs at 2.45 Å, none of the Fe2–Fe2 pairs at 2.51 Å and all at 4.08 Å", "energy_meV_per_magnetic_atom": 100}, {"order": "spins opposed in all of the Fe1–Fe2 pairs at 2.45 Å, none of the Fe2–Fe2 pairs at 2.51 Å and none at 4.08 Å", "energy_meV_per_magnetic_atom": 154}]}, "structure": {"cell": {"a": 5.028, "c": 24.074}, "sites": [["Sc", "3a", 0, 0, 0], ["Sc", "6c", 0, 0, 0.1416], ["Fe", "3b", 0, 0, 0.5], ["Fe", "18h", 0.1664, 0.8336, 0.2486], ["Al", "6c", 0, 0, 0.3329]], "relaxed_in": "r²SCAN", "starting_structure": "a guess, made by putting other elements into a known structure and scaling its cell"}, "ground_state": {"method": "r²SCAN", "program": "dft", "energy_above_hull_meV_per_atom": 25}, "notes_on_the_results": {"notes": ["By their coarse meshes of k-points, the list's energies can be several meV off.", "The polarisation is averaged over about 0.1 eV, and is negative since it favours the minority spin.", "This is the lowest state found from 18 collinear starts. The list's distances and energies, per Fe, are from rougher runs with fewer k-points, on the structure relaxed from parallel spins. With the two compared states relaxed and with the full k-points, the best other state whose large spins aren't parallel lies 18.6 meV per Fe higher. The list leaves out further states, from +134 up."]}}